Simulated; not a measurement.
{"formula": "Cd2Sn2Sb3P", "space_group": "C2", "property": "surface energy and work function", "of": {"face": "(0 0 1)", "terminations": ["Sb, with Cd at 0.91 Å beneath it as cut", "Cd, with Sb at 0.47 Å beneath it as cut"]}, "method": {"name": "r²SCAN+rVV10 on a slab", "program": "dft", "known_error": "In our r²SCAN tests, work functions were 0.2 eV too low on average and up to 0.7 (37 faces of 16 crystals), and five elements' mean surface energies within 21% of measurement; compounds' are untested."}, "notes": ["The surface stress is rough: in our test on one face of a metal, it went from 0.8 to 1.9 N/m with the mesh and the thickness.", "The cut breaks 6.7 Cd–Sb (2.81 to 2.84 Å) and 2.2 Sn–Sb (2.83 Å) bonds per nm², for the two new faces together.", "The slab's two sides differ, so its energy and stress are their means, and any pair of numbers is in the order of the terminations.", "The slab is bare and stoichiometric. A learned potential (PET-OMat) chose its cut and starting positions, from which r²SCAN+rVV10 relaxed it, with its middle held. A reconstruction may have been missed, and no other thickness was tried.", "The values leave out spin–orbit coupling."], "caution": "Some of these results are doubtful; see the notes after them.", "structure": {"cell": {"a": 13.976, "b": 6.402, "c": 6.34, "beta": 116.14}, "sites": [["Cd", "4c", 0.1145, 0, 0.841], ["Sn", "4c", 0.121, 0.4638, 0.3845], ["Sb", "2a", 0, 0.7268, 0], ["Sb", "4c", 0.2497, 0.7253, 0.758], ["P", "2b", 0, 0.2407, 0.5]], "relaxed_in": "r²SCAN+rVV10", "starting_structure": "a calculated one from the Open Quantum Materials Database", "slab": {"atoms": 24, "thickness_A": 17.1, "surface_cell": {"a": 6.4, "b": 7.69, "gamma": 114.6}}}, "values": {"mean_surface_energy_J_per_m2": 0.62, "work_function_eV": [4.41, 4.8], "mean_tensile_surface_stress_averaged_over_directions_N_per_m": 1.3, "outer_atoms_move_out_from_slab_middle_A": [{"Sb": -0.13}, {"Cd": -0.91}]}, "ground_state": {"method": "r²SCAN+rVV10", "program": "dft", "energy_above_hull_meV_per_atom": 17, "magnetic_order": "none"}, "notes_on_the_results": {"notes": ["Relaxing forms new Sb–Sb bonds of 3.10 Å.", "It moves Cd atoms by up to 1.1 Å, so the values are of a face that has rearranged, and may no longer end as it was cut.", "Another cut of this face gives 0.67 J/m², as the mean of its two sides.", "Another cut of this face gives 0.57 J/m².", "The remaining notes are on the crystal's structure and ground state.", "In r²SCAN+rVV10, a gap as narrow as this crystal's is often half the real one, or less."]}, "run_times": {"this_property": ["The learned potential PET-OMat, first guess at the structure, which DFT may not use (8 atoms): 13 s on 4 vCPUs (Intel Xeon).", "The learned potential PET-OMat, screening and relaxations of candidate slabs, 4 runs (at most 112 atoms): from 48 s (1 face) to 7.3 min (15 faces) on 16 vCPUs, summing to 9.8 min.", "r²SCAN+rVV10 relaxation in a fixed cell, 6 runs (cell with vacuum): from 80 s (32 atoms, 18 k-points, 5 steps) to 9.0 min (48 atoms, 18 k-points, 16 steps) on 16 vCPUs (AMD EPYC), summing to 22 min.", "r²SCAN+rVV10 single point, 9 runs: from 62 s (8 atoms, 864 k-points) to 3.4 min (48 atoms, 36 k-points, cell with vacuum) on 16 vCPUs, summing to 16 min.", "r²SCAN+rVV10 single point (8 atoms, 864 k-points): 2.8 min on 4 vCPUs (Intel Xeon 6975P-C).", "r²SCAN+rVV10 single point with band energies, 2 runs (bands at 14 k-points, cell with vacuum): 99 s (32 atoms, 45 k-points) and 3.8 min (48 atoms, 36 k-points) on 16 vCPUs (AMD EPYC).", "Together these used 14 vCPU-hours.", "These runs were for 6 cuts of its faces together."]}}